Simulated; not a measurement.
{"step": "chain-C6* → CCCC* + C2*", "abbreviations": {"chain-C6": "a chain of bare carbon atoms, C6"}, "face": "Rh(211)", "about": "Part of a survey of atoms and small clusters of C, B, Si and P, some with N or O, which a precursor or co-reactant might leave in the thermal atomic layer deposition of Rh on itself. The slab was cut from the crystal at rev-vdW-DF2's lattice (a = 3.811 Å), and is 8.4 Å thick, with its lowest 50% of atoms held. It has (111) terraces three atoms wide, between (100) steps. In rev-vdW-DF2's tests of this slab with Cl, CO and an adatom, a finer k-mesh than the energies' moved an energy of adsorption by up to 0.02 eV (1.3%), a wider cell (where the site was the same) by 0.006 eV (0.4%), and more held layers by 0.03 eV (1.7%), where the percentages are of those energies' mean size. The clean slab has no moment in rev-vdW-DF2, but r²SCAN+rVV10 has a magnetic state that is 2 meV an atom lower, which isn't used.", "method": "Plane-wave PAW DFT in our DFT code. rev-vdW-DF2 made the structures and vibrations, from starts that learned potentials proposed, and r²SCAN+rVV10, optB88-vdW and RPBE are single points on those structures. optB88-vdW is close kin to rev-vdW-DF2, so their agreement shows little, and RPBE has no dispersion, so it binds large fragments too weakly. A star marks what is adsorbed. Each fragment is alone in its cell on a clean face, where a film that grows is crowded and rough. Energies are electronic, with no zero-point energy unless they say so. The slab is Rh72, with its lowest 36 atoms held, in a cell of 1.07 nm² by 22.5 Å, with a dipole correction. Its k-mesh is 2×2 shifted for structures and 3×3 for energies, which are extrapolated from a Gaussian smearing of 0.2 eV. Each energy had a search for lower electronic states. rev-vdW-DF2's also tested for a magnet, and the other methods have spin only where it found one. Wavenumbers are with the slab held still, so by the reduced mass the stretch of a bond to one of its atoms is too low, by up to about half where that atom is much the lighter. Reactants and products are each at their lowest found, and apart, from runs that aren't among those timed here. Atoms count as bonded within 1.22 times the sum of their covalent radii plus 0.1 Å, and hollows of different stacking aren't told apart.", "search": "The learned potential PET-MAD began 18 scans and 40 guesses with the bonds half made, and refined the lowest, which it also tried at 24 other places. Another learned potential climbed from 32 copies of the lowest tops. DFT tried 2 of the lowest paths, and a lower one may exist. Moves between sites and conformers are taken to be faster than the step. One calculator jumped between all these structures, which is the likely cause of any warning on its trajectory's energy.", "known_errors": ["Against 15 barriers of small molecules on Ru, Rh, Ir and NiAl, derived from measurements (three are those of functionals that match molecular beams, one of them RPBE), the mean absolute error was 0.41 eV (46% of the mean size) in rev-vdW-DF2, 0.50 (55%) in r²SCAN+rVV10, 0.35 (39%) in optB88-vdW and 0.16 (18%) in RPBE. On average rev-vdW-DF2 put the 7 from the gas 0.56 eV (77%) too low, the 5 splittings on the surface 0.29 eV (31%) too low and the 3 recombinations 0.28 eV (22%) too high. In rev-vdW-DF2, 29 differences between them of over 0.2 eV (0.87 on average) were 58% off, and 86% had the right sign. So rev-vdW-DF2 missed our pass mark (0.2 eV and 25%, with differences under 50% off and 85% right in sign). RPBE met it. Trends between faces are barely tested. No measured case had a halogen, a precursor or a large ligand, or was on Mo or a silicide.", "No measured case had B, Si, P, a bare cluster or a C–C scission, and the error in an energy of formation grows with each atom.", "A random 162 steps were searched again on PET-MAD alone, about three times as hard and from another seed. In rev-vdW-DF2 its top was over 0.1 eV lower (about 14% of a typical barrier) in 24, and that much higher in 11. Only 10 of the lower ones were converged saddles that lead to the products, and those were at most 0.5 eV lower.", "As a test of the program alone, VASP made r²SCAN+rVV10 single points on the same structures for 1099 steps of smaller fragments without spin. Its barriers differed from our DFT code's by a mean 0.004 eV (0.6% of their mean size), and by at most 0.03."], "outcome": "The top is a saddle that was converged on DFT's forces, with a negative curvature along its mode. DFT relaxations from its two sides gave the structures before and after it. Those could stop at 0.05 eV/Å, so either may be a shelf and no true minimum.", "top_above_the_reactants_eV": {"rev-vdW-DF2": 0.94, "r²SCAN+rVV10": 0.96, "optB88-vdW": 0.97, "RPBE": 0.99, "range": "0.05 eV, 5% of their mean size (0.03 eV without RPBE)"}, "reaction_energy_eV": {"rev-vdW-DF2": -0.72, "r²SCAN+rVV10": -0.84, "optB88-vdW": -0.67, "RPBE": -0.72, "range": "0.17 eV, 23% of their mean size (0.17 eV without RPBE)", "signs": "agree"}, "rates": {"about": "By transition-state theory, at kT/h over the highest in free energy of the top and the two sides, with no tunnelling, diffusion or count of equivalent paths. Where two fragments meet, a constant is per site, and is to be multiplied by both coverages. The adsorbate's atoms vibrate harmonically on a rigid slab, with imaginary modes and those under 50 cm⁻¹ raised to that, which understates the entropy of what is loosely bound.", "°C": [200, 300, 400], "forward": {"rev-vdW-DF2_zero_point_change_to_the_top_eV": -0.07, "rev-vdW-DF2_prefactor_over_the_top_at_300_°C_per_s": "1.7e+13", "log10_rate_constant_per_s": {"rev-vdW-DF2": [3.8, 5.5, 6.7], "r²SCAN+rVV10": [3.6, 5.4, 6.6], "optB88-vdW": [3.5, 5.3, 6.5], "RPBE": [3.3, 5.1, 6.4], "range": [0.5, 0.4, 0.3], "range_without_RPBE": [0.3, 0.2, 0.2]}}, "backward": {"rev-vdW-DF2_zero_point_change_to_the_top_eV": -0.03, "rev-vdW-DF2_prefactor_over_the_top_at_300_°C_per_s": "1.0e+13", "log10_rate_constant_per_s": {"rev-vdW-DF2": [-4.5, -1.4, 0.8], "r²SCAN+rVV10": [-5.9, -2.6, -0.2], "optB88-vdW": [-4.3, -1.2, 0.9], "RPBE": [-5.0, -1.8, 0.4], "range": [1.6, 1.4, 1.1], "range_without_RPBE": [1.6, 1.4, 1.1]}}}, "in_rev-vdW-DF2": {"apart": {"chain-C6*": "C to 4 Rh (×2); C to 2 Rh (×4)", "C2*": "C to 2 Rh; C to 3 Rh", "CCCC*": "C to 4 Rh (×2); C to 2 Rh (×2)"}, "along_the_path": {"before": {"eV_against_the_top_on_the_structures_mesh": -0.94, "parting_C2–C3_Å": 1.47, "bonded": "C to 4 Rh (×2); C to 2 Rh (×4)"}, "top": {"eV_against_the_top_on_the_structures_mesh": 0.0, "parting_C2–C3_Å": 2.04, "bonded": "C to 3 Rh (×2); C to 2 Rh (×3); C to 4 Rh"}, "after": {"eV_against_the_top_on_the_structures_mesh": -1.31, "parting_C2–C3_Å": 3.09, "bonded": "C to 2 Rh (×3); C to 3 Rh; C to 4 Rh (×2)"}}, "at_the_top": {"bonds_to_the_slab_Å": {"C1–Rh(s)": [1.93, 2.15, 2.22], "C2–Rh(s)": [2.0, 2.1, 2.51], "C3–Rh(s)": [2.04, 2.08], "C4–Rh(s)": [2.02, 2.21], "C5–Rh(s)": [2.05, 2.15], "C6–Rh(s)": [2.04, 2.12, 2.17, 2.31]}, "own_bonds_Å": {"C1–C2": 1.38, "C3–C4": 1.41, "C4–C5": 1.45, "C5–C6": 1.43}, "bader_charge_e": -1.51, "bader_charges_e": {"C1": -0.35, "C2": -0.23, "C3": -0.25, "C4": -0.16, "C5": -0.15, "C6": -0.36}, "work_function_eV": {"clean": 5.15, "with_it": 5.34}, "d_band_centre_of_the_bonded_atoms_when_clean_eV": -1.77, "largest_move_of_a_slab_atom_Å": 0.2, "wavenumbers_cm-1": "559i 199 252 287 303 330 364 383 406 416 487 504 521 650 899 1120 1239 1272", "structure_Å": "C1 0.00 0.00 0.39; C2 0.29 1.34 0.38; C3 -1.66 1.95 0.43; C4 -1.83 3.34 0.47; C5 -3.01 4.18 0.47; C6 -4.33 3.69 0.25; Rh(s) 1.36 -0.11 -1.36; Rh(s) -2.13 -0.01 0.15; Rh(s) -0.07 -1.90 0.08; Rh(s) -0.75 1.65 -1.42; Rh(s) 1.68 2.46 -0.53; Rh(s) -2.87 3.30 -1.48; Rh(s) -0.37 4.23 -0.61; Rh(s) -2.54 5.87 -0.59; Rh(s) -4.95 5.02 -1.35; Rh(s) -6.33 3.29 0.06; Rh(s) -4.29 1.59 0.04"}}, "run_times": ["a search for a fragment's poses with the learned potential PET-MAD (78 atoms): 722 s on 16 vCPUs (Intel Xeon).", "a search for a step's saddles with the learned potential PET-MAD (78 atoms): 300 s on 16 vCPUs (AMD EPYC).", "rev-vdW-DF2 search for a saddle and its ends in our DFT code, with the learned potential PET-MAD choosing the steps (78 atoms): 846 s on 16 vCPUs (Intel Xeon).", "rev-vdW-DF2 relaxation of a slab in our DFT code (72 atoms): 34 s on 16 vCPUs (AMD EPYC).", "rev-vdW-DF2 single point on a slab in our DFT code, with a search for lower electronic states, 3 runs (72 to 78 atoms): 15 to 287 s each on 16 vCPUs (AMD EPYC).", "r²SCAN+rVV10 single point on a slab in our DFT code, with a search for lower electronic states, 2 runs (72 to 78 atoms): 127 to 139 s each on 16 vCPUs (AMD EPYC).", "optB88-vdW single point on a slab in our DFT code, with a search for lower electronic states, 2 runs (72 to 78 atoms): 33 to 68 s each on 16 vCPUs (AMD EPYC, Intel Xeon).", "RPBE single point on a slab in our DFT code, with a search for lower electronic states, 2 runs (72 to 78 atoms): 38 to 42 s each on 16 vCPUs (AMD EPYC).", "searches for saddles and their ends with a learned potential, and not DFT (78 atoms): 18 s on one shared H100.", "rev-vdW-DF2 force constants of an adsorbate by finite differences in our DFT code (78 atoms): 755 s on 16 vCPUs (AMD EPYC)."]}